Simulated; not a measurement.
{"formula": "Bi2InS4I", "space_group": "C2/m", "property": "effective masses", "method": {"name": "r²SCAN+rVV10 without spin–orbit coupling or phonons, as the bare bands' conductivity masses, averaged over each edge's carriers at 300 K", "program": "The DFT code and BoltzTraP2 26.3.1", "known_error": "Without spin–orbit coupling, masses in compounds of Tl, Pb, Bi, Po or At can be far off, and in our tests on two lead chalcogenides were about four times the measured ones or more."}, "notes": ["A carrier's mass is the harmonic mean over directions.", "The distance to the next band is the least at one k-point, among the states within 0.1 eV of the edge.", "Spin–orbit coupling on its heavy atoms can change the masses markedly.", "Coordinates of k are in the reciprocal axes of the conventional cell.", "The remaining notes are on the crystal's structure and ground state.", "Without spin–orbit coupling, the gap in r²SCAN+rVV10 of a compound of Pb, Bi or Po can be far wider than the real one, as it is in PbTe and Bi₂Te₃.", "With spin–orbit coupling a gap in r²SCAN+rVV10 is usually too narrow, so it needn't be nearer the real one than the gap without."], "values": {"electron_mass_mₑ": 0.36, "electron_masses_by_direction_mₑ": {"along b": 0.21, "at 6° from a": 0.44, "at 6° from the normal to the ab plane": 0.77}, "electron_mass_within_layers_mₑ": 0.3, "electron_density_of_states_mass_mₑ": 0.63, "effective_density_of_conduction_states_at_300_K_per_cm3": 1.3e+19, "conduction_bottom_at": "near k = (0.36, 0, −0.37)", "distance_to_the_next_conduction_band_eV": 0.48, "hole_mass_mₑ": 1.2, "hole_masses_by_direction_mₑ": {"along b": 0.49, "at 8° from a": 3.0, "at 8° from the normal to the ab plane": 6.7}, "hole_mass_within_layers_mₑ": 0.87, "hole_density_of_states_mass_mₑ": 2.4, "effective_density_of_valence_states_at_300_K_per_cm3": 9.3e+19, "valence_top_at": "zone-boundary point k = (1, 0, −0.5)", "distance_to_the_next_valence_band_eV": 0.09}, "structure": {"cell": {"a": 12.6, "b": 3.937, "c": 9.457, "beta": 115.49}, "sites": [["Bi", "4i", 0.2117, 0, 0.764], ["In", "2a", 0, 0, 0], ["S", "4i", 0.1624, 0, 0.2837], ["S", "4i", 0.3806, 0, 0.0592], ["I", "2d", 0, 0.5, 0.5]], "relaxed_in": "r²SCAN+rVV10", "starting_structure": "a calculated one, made by putting other elements into a structure from the Materials Project or the Crystallography Open Database and relaxing it with the learned potential PET-OMat"}, "ground_state": {"method": "r²SCAN+rVV10", "program": "dft", "energy_above_hull_meV_per_atom": 13, "magnetic_order": "none"}, "run_times": {"this_property": ["r²SCAN+rVV10 single point with band energies, 5 runs (8 atoms, 48 k-points): from 6 s (bands at 85 k-points) to 10 s (bands at 320 k-points) on 16 vCPUs (Intel Xeon), summing to 43 s.", "r²SCAN+rVV10 single point with band energies (8 atoms, 48 k-points, bands at 1 k-point): 11 s on 4 vCPUs (Intel Xeon).", "BoltzTraP2, band interpolation and Boltzmann transport (8 atoms, 5 bands, 582 irreducible k-points): 5 s on 4 vCPUs (AMD EPYC).", "Together these used 13 vCPU-minutes."]}}